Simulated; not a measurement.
{"guest": "Cl", "face": "Ru(10-11)", "about": "Cl in place of Ru, from the face inwards. That bears on whether it gathers at the face of a growing film of Ru, or is buried in it. The face was cut from the crystal with a = 2.71, c = 4.28 Å.", "method": "Plane-wave PAW DFT in VASP 6.6.1, with its usual datasets at 450 eV. rev-vdW-DF2 made the structures, from the proposals of the learned potential PET-MAD. RPBE, BEEF-vdW and r²SCAN+rVV10 are single points on those, with all lengths scaled to each one's own lattice. The face is an ideal one, in a small cell with no other defect, and energies are electronic unless they say otherwise. The slab is Ru60, 10.5 Å thick with its lowest 20 atoms held, in a cell of 0.66 nm² by 24.1 Å. Its k-mesh is 3×3 for structures and 4×4 shifted for energies, which are extrapolated from a Gaussian smearing of 0.2 eV, and have a dipole correction. The slab's runs have no spin, and each state was tested for a magnet from one start in rev-vdW-DF2. Against rev-vdW-DF2's, lengths are +0.9% in RPBE, +0.8% in BEEF-vdW, -0.3% in r²SCAN+rVV10. The guest is counted from HCl less ½ H2, in the gas, and the atom that it replaces from solid Ru.", "search": "One Ru atom was replaced in each of 4 of its planes. At each site, PET-MAD relaxed 32 starts up to 1.5 Å off the site, and DFT the lowest one or two that stayed within 2.4 Å of it and left the other atoms on theirs. Any structure in which whole planes of the film had slid was set aside, even if lower, since these values are for the unfaulted film. The guest may be lower between the atoms, on top of the face, or where a neighbour has filled the site, none of which is sought here, and nor is any barrier.", "known_errors": ["Our check against measurements, mostly quoted ones, had only lone atoms in pure metals, with no halogen and only two on a lattice site. It added the interstitials' zero-point energies. For the deepest H's energy against the enthalpy of solution in the bulk, in 14 cases (H), rev-vdW-DF2 was off by a mean 0.11 eV (24% of their mean size), and by 21% in the changes between them, which met our mark. The first figure is 42% in RPBE, 52% in BEEF-vdW and 23% in r²SCAN+rVV10. For the face's state against the deepest, beside the enthalpy of segregation, in 15 cases (C, S, Si and H), rev-vdW-DF2 was off by a mean 0.29 eV (23% of their mean size), and by 56% in the changes between them, which missed our mark. The first figure is 25% in RPBE, 25% in BEEF-vdW and 30% in r²SCAN+rVV10. Those on a lattice site were off by 0.70 eV (50%) and 0.75 eV (79%), against measurements that we had marked beforehand as weak.", "In random samples, the differences between a case's states and tops moved by a mean 0.01 eV (1% of their mean size) and at most 0.10 eV, in 174 cases, with two more k-points each way in rev-vdW-DF2. Lone atoms' formation energies then moved by a mean 0.01 eV (1% of their mean size) and at most 0.14 eV, in 171 cases. The Bader charges' grid wasn't tested.", "Our DFT code, a second code with its own datasets, differed on the energies between states and tops by a mean 0.02 eV (1% of their mean size) and at most 0.14 eV, in 122 cases, and in r²SCAN+rVV10 by a mean 0.02 eV (1% of their mean size) and at most 0.15 eV, in 122 cases. It didn't repeat the formation energies.", "On lattice sites, a larger slab moved those differences in rev-vdW-DF2 by a mean 0.11 eV (13% of their mean size) and at most 0.53 eV, in 18 cases, and the formation energies by a mean 0.09 eV (5% of their mean size) and at most 0.59 eV, in 20 cases.", "Between the atoms, a larger slab moved those differences in rev-vdW-DF2 by a mean 0.08 eV (4% of their mean size) and at most 0.37 eV, in 9 cases, and the formation energies by a mean 0.05 eV (4% of their mean size) and at most 0.20 eV, in 9 cases.", "With three times the starts, on the same potential, 1 of 119 states and 1 of 15 tops were new or over 0.05 eV lower."], "sites": [{"site_under_the_outermost_atoms_Å": 0.0, "outcome": "No minimum was found with the guest on that site. DFT's starts ended 3 with the guest over 2.4 Å from the site."}, {"site_under_the_outermost_atoms_Å": 0.3, "the_guest_lies": "beside or over the vacancy, rather than in it", "formation_energy_eV": {"rev-vdW-DF2": -0.45, "RPBE": -0.13, "BEEF-vdW": -0.37, "r²SCAN+rVV10": -0.57, "range": "0.44 eV, 116% of their mean size", "signs": "agree"}, "energy_over_that_at_4.4_Å_eV": {"rev-vdW-DF2": -4.76, "RPBE": -5.0, "BEEF-vdW": -4.88, "r²SCAN+rVV10": -5.16, "range": "0.40 eV, 8% of their mean size", "signs": "agree"}, "in_rev-vdW-DF2": {"move_off_the_site_Å": 2.34, "height_over_the_clean_face's_outermost_atoms_Å": 1.71, "nearest_neighbours_Å": {"Ru": [2.38, 2.38]}, "bader_charge_e": -0.44, "largest_move_of_a_film_atom_Å": 0.05, "it_and_its_neighbours_Å": "Cl 0.00 0.00 1.71; Ru -0.46 1.60 0.01; Ru 1.66 0.07 0.01"}}, {"site_under_the_outermost_atoms_Å": 2.3, "the_guest_lies": "in the site", "formation_energy_eV": {"rev-vdW-DF2": 4.48, "RPBE": 5.07, "BEEF-vdW": 4.68, "r²SCAN+rVV10": 4.78, "range": "0.59 eV, 12% of their mean size", "signs": "agree"}, "energy_over_that_at_4.4_Å_eV": {"rev-vdW-DF2": 0.17, "RPBE": 0.2, "BEEF-vdW": 0.18, "r²SCAN+rVV10": 0.19, "range": "0.03 eV, 16% of their mean size", "signs": "agree"}, "in_rev-vdW-DF2": {"move_off_the_site_Å": 0.6, "height_over_the_clean_face's_outermost_atoms_Å": -2.87, "nearest_neighbours_Å": {"Ru": [2.33, 2.33, 2.4, 2.4, 2.77, 2.85, 2.85]}, "bader_charge_e": -0.42, "largest_move_of_a_film_atom_Å": 0.08, "it_and_its_neighbours_Å": "Cl 0.00 0.00 -2.87; Ru 0.29 -2.00 -4.04; Ru -1.99 -0.36 -4.04; Ru 1.86 0.18 -4.38; Ru -0.42 1.82 -4.38; Ru -1.52 -2.11 -1.91; Ru -2.21 1.67 -2.23; Ru 2.29 -1.57 -2.23"}}, {"site_under_the_outermost_atoms_Å": 4.4, "the_guest_lies": "in the site", "formation_energy_eV": {"rev-vdW-DF2": 4.31, "RPBE": 4.87, "BEEF-vdW": 4.51, "r²SCAN+rVV10": 4.59, "range": "0.56 eV, 12% of their mean size", "signs": "agree"}, "in_rev-vdW-DF2": {"move_off_the_site_Å": 0.53, "height_over_the_clean_face's_outermost_atoms_Å": -4.12, "nearest_neighbours_Å": {"Ru": [2.32, 2.32, 2.37, 2.81, 2.81, 2.82, 2.82]}, "bader_charge_e": -0.42, "largest_move_of_a_film_atom_Å": 0.12, "it_and_its_neighbours_Å": "Cl 0.00 0.00 -4.12; Ru -0.08 2.32 -4.03; Ru 2.22 0.66 -4.03; Ru 0.37 0.51 -1.83; Ru -0.72 1.35 -6.47; Ru 1.51 -0.26 -6.47; Ru -2.52 1.23 -4.36; Ru 1.97 -2.00 -4.36"}}], "run_times": ["rev-vdW-DF2 single points on a crystal at several volumes in VASP (2 atoms): 370 s on 16 vCPUs (AMD EPYC).", "RPBE single points on a crystal at several volumes in VASP (2 atoms): 45 s on 16 vCPUs (AMD EPYC).", "BEEF-vdW single points on a crystal at several volumes in VASP (2 atoms): 384 s on 16 vCPUs (AMD EPYC).", "r²SCAN+rVV10 single points on a crystal at several volumes in VASP (2 atoms): 132 s on 16 vCPUs (AMD EPYC).", "a search with the learned potential PET-MAD, 5 runs (60 atoms): 32 to 81 s each on 16 vCPUs (AMD EPYC, Intel Xeon).", "rev-vdW-DF2 relaxation of a slab in VASP, with the learned potential PET-MAD choosing the steps, 11 runs (60 atoms): 1,162 to 5,688 s each on 16 vCPUs (AMD EPYC, Intel Xeon).", "rev-vdW-DF2 single point on a slab in VASP, with Bader's charges by critic2, 6 runs (60 atoms): 771 to 1,476 s each on 16 vCPUs (AMD EPYC, Intel Xeon).", "RPBE, BEEF-vdW and r²SCAN+rVV10 single points on a slab in VASP, 4 runs (60 atoms): 3,381 to 5,226 s each on 16 vCPUs (AMD EPYC, Intel Xeon).", "rev-vdW-DF2 test for spin in VASP, 4 runs (60 atoms): 2,128 to 8,525 s each on 16 vCPUs (AMD EPYC, Intel Xeon).", "rev-vdW-DF2 relaxation of a molecule, and its single points in four functionals, in VASP, 2 runs (2 atoms): 132 to 182 s each on 16 vCPUs (AMD EPYC)."]}